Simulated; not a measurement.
{"formula": "GeSi3", "space_group": "P-4m2", "property": "large polarons", "method": {"name": "r²SCAN, by Fröhlich's model and Feynman's solution of it, from the band masses, the Born charges and the vibrations at Γ", "program": "dft", "known_error": "In our tests on six simple semiconductors and halides, the electrons' coupling lay within 20% of the value that follows from measurements in five (listed by Devreese, arXiv:cond-mat/0004497) and was half of it in CuCl (whose measured phonon we took from memory), and holes, edges of d or f bands and compounds of Pb, Bi or Po weren't tested."}, "notes": ["Masses are in electron masses, at the polar phonons' energy from each band edge, and α is the Fröhlich coupling. The model leaves out short-range forces, which can trap a carrier whatever its α."], "caution": "Some of these results are doubtful; see the notes after them.", "structure": {"cell": {"a": 3.885, "c": 5.493}, "sites": [["Ge", "1a", 0, 0, 0], ["Si", "1c", 0.5, 0.5, 0.5], ["Si", "2g", 0, 0.5, 0.2549]], "relaxed_in": "r²SCAN", "starting_structure": "an ordered model of a disordered alloy, made by putting other elements into a structure from the Materials Project or the Crystallography Open Database and relaxing it with the learned potential PET-OMat"}, "values": {"electron_frohlich_coupling": 0.0, "electron_polaron_binding_meV": 0.013, "electron_polaron_mass_m_e": 0.31, "hole_frohlich_coupling": 0.0, "hole_polaron_binding_meV": 0.012, "hole_polaron_mass_m_e": 0.26, "mean_longitudinal_polar_phonon_meV": 33}, "ground_state": {"method": "r²SCAN", "program": "dft", "energy_above_hull_meV_per_atom": 8, "magnetic_order": "none"}, "notes_on_the_results": {"notes": ["ε∞ is 12.33 and ε₀ is 12.3, and 1/ε∞ − 1/ε₀, as a mean over directions, is 0.0000316. The longitudinal polar modes that screen most lie between 17 and 61 meV. One mean stands for them only roughly.", "Electrons, at M: the conductivity mass is 0.31, and α uses ⟨√m⟩² = 0.33. Summed over the polar modes, α is 0.00, and with a mean phonon of 32 meV the length √(ħ/2mω) is 19.1 Å. The polaron is bound by 0.013 meV, and its mass is 0.31.", "Holes, at Γ: the conductivity mass is 0.26, and α uses ⟨√m⟩² = 0.30, over 2 bands. Summed over the polar modes, α is 0.00, and with a mean phonon of 33 meV the length √(ħ/2mω) is 19.8 Å. The polaron is bound by 0.012 meV, and its mass is 0.26. With the band's anisotropy, the coupling is taken to add to the polaron's mass as α = 0.00 would in a round band. By direction and band, the masses run from about 0.10 to 1.1 or more, so one mass stands for them only roughly.", "With so narrow a calculated gap, ε∞ and a light band's mass can be far off, and the polarons' values with them.", "The remaining notes are on the crystal's structure and ground state.", "At its size, the gap in r²SCAN is typically 20 to 40% too narrow, by our tests, and can be under half the real one."]}, "run_times": {"this_property": ["r²SCAN DFPT Γ-point phonons, permittivity and Born charges with their ground state (4 atoms, 256 k-points, 1,372-point k-mesh for the density and further k-points of its own for the field's response): 28 s on 4 vCPUs (AMD EPYC).", "r²SCAN single point with band energies, 3 runs (4 atoms, 256 k-points): from 6 s (bands at 49 k-points) to 6 s (bands at 6 k-points) on 4 vCPUs (AMD EPYC), summing to 18 s.", "Together these used 3.1 vCPU-minutes."]}}